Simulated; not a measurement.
{"formula": "TlEuS2", "space_group": "R-3m", "property": "plasma frequency and Fermi velocity", "method": {"name": "r²SCAN+rVV10", "program": "The DFT code and BoltzTraP2 26.3.1", "known_error": "In our tests on 28 metals, its plasma frequencies missed the measured ones by 13% in the median and were mostly too high, most of all in the magnets Fe and FeSn, at 1.7 and 2.6 times the measured."}, "notes": ["BoltzTraP2 interpolated the bands from 299 irreducible k-points. The sums over the Fermi surface are at 300 K, without spin–orbit coupling. The plasma frequency is Drude's, unscreened. All electrons are taken to have one mean free path λ, which isn't calculated. Correlations that make electrons heavier are left out.", "These are the figures of the magnetic order that is given, and can change much with that order.", "The remaining notes are on the crystal's structure and ground state.", "r²SCAN can make the volume of a compound of divalent Eu 5% too small. It also binds trivalent Eu too weakly, by about 0.6 eV for each Eu atom beyond its usual error, in our test against measurement."], "caution": "Some of these results are doubtful; see the notes after them.", "values": {"plasma_frequency_eV": 1.13, "rms_fermi_velocity_1e5_m_per_s": 1.37, "resistivity_times_mean_free_path_1e-16_ohm_m2": 56.2, "lowest_plasma_frequency_eV": 0.6, "highest_plasma_frequency_eV": 1.32, "resistivity_times_mean_free_path_along_best_axis_1e-16_ohm_m2": 41.4, "resistivity_times_mean_free_path_along_worst_axis_1e-16_ohm_m2": 196}, "structure": {"cell": {"a": 4.145, "c": 21.399}, "sites": [["Tl", "3a", 0, 0, 0], ["Eu", "3b", 0, 0, 0.5], ["S", "6c", 0, 0, 0.2362]], "relaxed_in": "r²SCAN+rVV10", "starting_structure": "a calculated one from the Materials Project"}, "ground_state": {"method": "r²SCAN+rVV10", "program": "dft", "energy_above_hull_meV_per_atom": 34, "magnetic_order": "antiferromagnetic"}, "notes_on_the_results": {"notes": ["The plasma frequency is 1.32 eV in the ab plane and 0.60 along c, with a root mean square of 1.13. On their own k-mesh, these sums have 0.69 states per eV and atom at the Fermi level.", "The resistivity times λ is 41.4 × 10⁻¹⁶ Ω m² in the ab plane and 196 along c, with a harmonic mean of 56.2.", "r²SCAN+rVV10 puts europium's filled 4f states too high, so the real crystal may be a semiconductor, with no Fermi surface.", "The remaining notes are on the crystal's structure and ground state.", "Its Eu has a moment of about 6 μB, which marks it as trivalent, or nearly so. The real trivalent ion has no moment in its ground state, since its orbital moment, which is left out here, cancels its spin. r²SCAN+rVV10 also puts its one empty majority-spin 4f level at or just above the Fermi level, which closes any real gap or makes it far too narrow.", "r²SCAN puts europium's filled 4f states too high, which often closes a gap. In that functional the crystal's electrons nearly fill whole bands, so the real one may well be a semiconductor.", "r²SCAN+rVV10 can choose the wrong magnetic order in a metal."]}, "run_times": {"this_property": ["r²SCAN+rVV10 single point with band energies, 5 runs (8 atoms, 1,024 k-points, spin-polarised): from 15 s (bands at 49 k-points) to 35 s (bands at 320 k-points) on 16 vCPUs (AMD EPYC), summing to 2.0 min.", "BoltzTraP2, band interpolation and Boltzmann transport, 3 runs (8 atoms, 10 bands): from 3 s (49 irreducible k-points) to 4 s (299 irreducible k-points) on 4 vCPUs (Intel Xeon), summing to 11 s.", "Together these used 33 vCPU-minutes."]}}